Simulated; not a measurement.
{"material": "amorphous Si₁O₁.₂₂N₀.₅₂ on monolayer MoS₂", "family": "amorphous insulators on monolayer channels", "design": {"channel": "MoS2", "host": "Si", "guest": null, "share": 0.3, "nitrogen": 0.3}, "what": "one periodic stack of amorphous Si₁O₁.₂₂N₀.₅₂ and monolayer MoS₂, with two interfaces", "formula": "Mo12H8N26O61S24Si48", "method": "A stack is periodic, with one perfect trigonal prismatic sheet of 12 formula units between the two faces of a film of the insulator. The film was melted and quenched alone by the learned potential PET-MAD, with every mass set to 25 u, and four hydrogens on each face, which extra anions balance (two H₂O in an oxide). Restraints kept it within 21 Å, the anions apart, and each hydrogen on an anion near its face. That potential, with D3's dispersion, laid the sheet on the film and set the stack's height. Then r²SCAN+rVV10 relaxed its atoms for up to about eight steps at Γ, and r²SCAN at one other k-point lined up the sheet and the film's middle by the potentials at their atoms. The insulator's edges are medians over 6 cells of the glass alone, which PET-MAD quenched and r²SCAN relaxed. They are from PBE0 with 1/ε∞ of exact exchange, in one snapshot of PET-MAD's zero-point and 300 K vibrations. The sheet is cut from the 2H crystal, as r²SCAN+rVV10 relaxes that. Its edges are the free sheet's in HSE06, each moved as spin–orbit coupling moves r²SCAN's. The code is our DFT code, but for the crystal, the spin–orbit shifts and the glass's ε∞, which are VASP's.", "check_against_measurements": {"summary": "This method failed its check, against 20 barriers for holes by photoemission on MoS₂ and WS₂ of one or more layers. A change of insulator was 1.31 eV off (root mean square), where 0.5 was allowed and predicting no change gives 1.28. The values were 1.0 eV off, and the worst, one each of TiO₂ and ZnO, 2.5 eV. Three changes of channel on silica were 0.95 eV off, against 0.57. Six conduction edges by internal photoemission were from 0.4 eV too low to 1.4 eV too high. These figures are from before hydrogen was tethered to the anions in the melt. The channel's gap, which the barrier for electrons subtracts, is unchecked, as are the density, the permittivity and the bonds.", "properties": {}}, "caveats": ["The barriers rest on the dipoles of the film's faces, which the potential and the assumed amount of hydrogen set, and the standard errors leave that out. The potential feels no long-range field, and nothing keeps a film unpolarised. So a stack's barriers are for the film's middle, between faces whose own can differ by 2 eV. An insulator that is grown on a sheet may meet it quite differently, and its screening of the sheet's gap isn't included.", "A stack has a gap if r²SCAN gives it over 0.3 eV at its one k-point. The others are averaged in, and the mean is unsound if they are the majority.", "By our own rule, a cell is partly crystallised if its cations' strongest Bragg peak is over half a perfect crystal's. Glassy ones have 0.15 to 0.4 of it, and some lie between.", "The hybrid's gaps of these glasses can miss those of real films by about 2 eV either way. Silica's is 9.9 eV against a measured 8.9 (Afanas'ev and Stesmans, 2000).", "The quick quench leaves defects in some films, such as molecules of water, or silicon with under four anions."], "against_photoemission": "This very pair wasn't compared. In the check's SiO₂ on monolayer MoS₂, the insulator's conduction edge over the channel's valence edge is 1.41 eV above one group's measured value. In the check's SiO₂ on multilayer MoS₂, the insulator's conduction edge over the channel's valence edge is 0.97 eV above one group's measured value. Nitrogen moves the valence edge, and this design may miss by another amount.", "this_stack": {"electron_barrier_ev": 2.788, "hole_barrier_ev": 1.696, "r2scan_gap_at_one_k_point_ev": 0.008}, "mean_of_all_stacks": {"electron_barrier_ev": 2.7, "hole_barrier_ev": 1.786, "percent_with_a_gap": 62.5}, "partly_crystallised": false, "strongest_bragg_peak_of_the_cations": 0.222, "closest_pair_across_without_hydrogen": {"atoms": "S–N", "angstrom": 2.9}, "hydrogens_on_no_anion": 0, "oxygens_with_two_or_more_hydrogens": 0, "silicons_with_under_four_anions": 6, "quench_ps": 13.8, "structure_from_learned_potential": {"lattice_angstrom": [[11.0, 0.0, 0.0], [-5.5, 9.526, 0.0], [0.0, 0.0, 28.407]], "sites_fractional": [["Mo", 0.1662, 0.6693, 0.0567], ["S", 0.8327, 0.336, 0.0019], ["S", 0.8328, 0.3364, 0.1113], ["Mo", 0.3323, 0.0022, 0.0567], ["S", 0.9992, 0.6691, 0.0021], ["S", 0.9992, 0.6694, 0.1114], ["Mo", 0.1663, 0.1698, 0.0567], ["S", 0.8325, 0.8357, 0.0018], ["S", 0.832, 0.8363, 0.111], ["Mo", 0.3318, 0.5024, 0.0569], ["S", 0.9999, 0.1702, 0.0019], ["S", 0.9992, 0.1699, 0.1112], ["Mo", 0.4976, 0.8349, 0.0564], ["S", 0.1658, 0.5028, 0.002], ["S", 0.1656, 0.5029, 0.1115], ["Mo", 0.4978, 0.3352, 0.0567], ["S", 0.1654, 0.0023, 0.0022], ["S", 0.1659, 0.0031, 0.1114], ["Mo", 0.6647, 0.6684, 0.0564], ["S", 0.3319, 0.3376, 0.0023], ["S", 0.3321, 0.3363, 0.1116], ["Mo", 0.8331, 0.0032, 0.0563], ["S", 0.4981, 0.6685, 0.0018], ["S", 0.4987, 0.6694, 0.1112], ["Mo", 0.6657, 0.1694, 0.0568], ["S", 0.3317, 0.8357, 0.0018], ["S", 0.3323, 0.8358, 0.1113], ["Mo", 0.8318, 0.5021, 0.0567], ["S", 0.5002, 0.1689, 0.0024], ["S", 0.4987, 0.1693, 0.1116], ["Mo", 0.9996, 0.8362, 0.0567], ["S", 0.665, 0.5017, 0.0018], ["S", 0.6645, 0.502, 0.1112], ["Mo", 0.9996, 0.3363, 0.0567], ["S", 0.6654, 0.0024, 0.0019], ["S", 0.6649, 0.0014, 0.1107], ["Si", 0.5304, 0.4343, 0.6456], ["Si", 0.4648, 0.7816, 0.5566], ["Si", 0.3922, 0.0807, 0.294], ["O", 0.0256, 0.2001, 0.3556], ["Si", 0.0438, 0.4095, 0.4781], ["Si", 0.7616, 0.6271, 0.4928], ["Si", 0.9442, 0.5199, 0.6615], ["O", 0.7361, 0.1072, 0.2176], ["O", 0.384, 0.0477, 0.6349], ["O", 0.0344, 0.2566, 0.467], ["O", 0.8755, 0.9932, 0.4999], ["O", 0.5134, 0.7314, 0.3586], ["Si", 0.7056, 0.885, 0.4978], ["Si", 0.3627, 0.031, 0.6907], ["Si", 0.6526, 0.0485, 0.6836], ["O", 0.457, 0.4699, 0.3455], ["N", 0.4326, 0.0404, 0.8074], ["O", 0.4136, 0.505, 0.8126], ["N", 0.8085, 0.2123, 0.302], ["Si", 0.5917, 0.3342, 0.4446], ["O", 0.6951, 0.498, 0.4527], ["Si", 0.142, 0.9235, 0.2988], ["O", 0.8463, 0.0062, 0.6264], ["O", 0.6704, 0.0311, 0.7848], ["N", 0.0857, 0.6046, 0.6992], ["O", 0.1462, 0.68, 0.3558], ["O", 0.2764, 0.5985, 0.7571], ["N", 0.688, 0.2779, 0.7669], ["O", 0.52, 0.061, 0.7138], ["O", 0.6166, 0.4789, 0.7654], ["O", 0.6214, 0.9244, 0.2906], ["Si", 0.4126, 0.5699, 0.3737], ["Si", 0.7986, 0.6297, 0.593], ["N", 0.6271, 0.0483, 0.6258], ["N", 0.7602, 0.5522, 0.5425], ["Si", 0.3865, 0.6307, 0.7984], ["O", 0.9057, 0.6174, 0.6316], ["O", 0.4247, 0.5469, 0.4301], ["N", 0.0753, 0.505, 0.4321], ["Si", 0.6714, 0.0931, 0.4229], ["Si", 0.324, 0.4673, 0.5778], ["O", 0.9641, 0.7608, 0.8516], ["O", 0.8628, 0.1913, 0.5694], ["O", 0.254, 0.0354, 0.26], ["N", 0.0329, 0.0237, 0.4256], ["Si", 0.9122, 0.9054, 0.633], ["Si", 0.1486, 0.1159, 0.6836], ["O", 0.5249, 0.1354, 0.5542], ["N", 0.4121, 0.7213, 0.499], ["N", 0.446, 0.251, 0.4844], ["O", 0.9156, 0.758, 0.4746], ["Si", 0.6712, 0.0804, 0.2698], ["Si", 0.9199, 0.8881, 0.7317], ["O", 0.0818, 0.9987, 0.6412], ["N", 0.651, 0.7059, 0.4889], ["O", 0.6375, 0.9056, 0.7057], ["N", 0.029, 0.4485, 0.5313], ["O", 0.3794, 0.2611, 0.8013], ["O", 0.3932, 0.9605, 0.4869], ["Si", 0.8582, 0.6707, 0.2651], ["O", 0.3571, 0.8186, 0.4121], ["O", 0.2652, 0.8716, 0.7078], ["O", 0.8035, 0.6624, 0.212], ["Si", 0.8665, 0.8481, 0.3419], ["O", 0.0304, 0.0549, 0.7252], ["O", 0.7955, 0.1813, 0.7012], ["O", 0.2529, 0.5168, 0.3602], ["O", 0.1411, 0.8564, 0.4175], ["O", 0.4479, 0.2436, 0.3086], ["N", 0.2875, 0.9487, 0.3343], ["O", 0.877, 0.7614, 0.3861], ["N", 0.3693, 0.4489, 0.5191], ["N", 0.0047, 0.801, 0.7509], ["N", 0.0392, 0.9741, 0.3295], ["O", 0.2842, 0.1131, 0.7075], ["Si", 0.9912, 0.8449, 0.4279], ["Si", 0.1227, 0.7496, 0.7301], ["O", 0.5955, 0.0119, 0.3726], ["O", 0.5861, 0.4476, 0.8578], ["N", 0.6457, 0.9026, 0.5529], ["O", 0.2626, 0.2131, 0.3741], ["Si", 0.5749, 0.1043, 0.7762], ["N", 0.3439, 0.1432, 0.8838], ["Si", 0.6542, 0.3846, 0.7292], ["Si", 0.066, 0.8297, 0.8074], ["Si", 0.4218, 0.3111, 0.3549], ["N", 0.3762, 0.3963, 0.6231], ["Si", 0.9234, 0.3851, 0.2789], ["O", 0.8274, 0.2011, 0.4037], ["N", 0.5488, 0.3364, 0.6836], ["Si", 0.4938, 0.1254, 0.4981], ["N", 0.3459, 0.1709, 0.9212], ["Si", 0.6652, 0.8927, 0.7615], ["O", 0.5264, 0.0871, 0.2697], ["O", 0.3909, 0.8641, 0.5788], ["Si", 0.845, 0.3106, 0.7391], ["O", 0.8475, 0.8198, 0.6821], ["Si", 0.4802, 0.0246, 0.5974], ["O", 0.7923, 0.7446, 0.2979], ["N", 0.6249, 0.1969, 0.4555], ["Si", 0.3348, 0.1062, 0.8192], ["Si", 0.3253, 0.2857, 0.503], ["Si", 0.0948, 0.1064, 0.3714], ["Si", 0.752, 0.0396, 0.5906], ["Si", 0.9024, 0.2372, 0.353], ["O", 0.5318, 0.3133, 0.3923], ["O", 0.8036, 0.8784, 0.7691], ["Si", 0.2086, 0.3296, 0.6496], ["O", 0.8205, 0.4371, 0.7053], ["Si", 0.1199, 0.5324, 0.3775], ["O", 0.1702, 0.1563, 0.5075], ["O", 0.4097, 0.6365, 0.5856], ["Si", 0.1347, 0.4892, 0.7279], ["Si", 0.2394, 0.8322, 0.3805], ["Si", 0.4397, 0.8555, 0.4618], ["O", 0.1576, 0.7478, 0.7913], ["O", 0.7945, 0.5042, 0.2834], ["O", 0.2008, 0.4303, 0.689], ["O", 0.9499, 0.4045, 0.6286], ["N", 0.1521, 0.3596, 0.5957], ["O", 0.7786, 0.9241, 0.3576], ["O", 0.9871, 0.4123, 0.3419], ["O", 0.8703, 0.8014, 0.5895], ["O", 0.1682, 0.9939, 0.8195], ["Si", 0.6201, 0.8927, 0.3461], ["Si", 0.0215, 0.1065, 0.4749], ["Si", 0.9955, 0.3534, 0.5792], ["O", 0.5376, 0.7594, 0.7853], ["O", 0.3148, 0.6762, 0.8408], ["N", 0.0015, 0.3758, 0.7598], ["Si", 0.4702, 0.6055, 0.4833], ["N", 0.6256, 0.9459, 0.4568], ["N", 0.035, 0.7619, 0.2743], ["O", 0.6543, 0.5766, 0.6257], ["Si", 0.5024, 0.4256, 0.8083], ["H", 0.8689, 0.7083, 0.1866], ["H", 0.0885, 0.7145, 0.2629], ["H", 0.7005, 0.4417, 0.2719], ["H", 0.6819, 0.0562, 0.1904], ["H", 0.3687, 0.7237, 0.8684], ["H", 0.8717, 0.6805, 0.8477], ["H", 0.6437, 0.4046, 0.8599], ["H", 0.222, 0.726, 0.8105]]}, "structure_after_r2scan": {"lattice_angstrom": [[11.0, 0.0, 0.0], [-5.5, 9.526, 0.0], [0.0, 0.0, 28.407]], "sites_fractional": [["Mo", 0.1449, 0.635, 0.0595], ["S", 0.8115, 0.3013, 0.0047], ["S", 0.812, 0.3032, 0.1146], ["Mo", 0.3114, 0.9683, 0.0598], ["S", 0.9783, 0.635, 0.0044], ["S", 0.9784, 0.6351, 0.1141], ["Mo", 0.1445, 0.1348, 0.0599], ["S", 0.8116, 0.8019, 0.0046], ["S", 0.8118, 0.8006, 0.1144], ["Mo", 0.3112, 0.4684, 0.06], ["S", 0.9781, 0.135, 0.005], ["S", 0.9781, 0.1353, 0.1149], ["Mo", 0.4778, 0.8012, 0.0597], ["S", 0.1448, 0.4681, 0.0048], ["S", 0.1446, 0.4688, 0.1147], ["Mo", 0.4777, 0.3014, 0.0595], ["S", 0.1461, 0.9697, 0.0045], ["S", 0.1446, 0.968, 0.1147], ["Mo", 0.6444, 0.6345, 0.0594], ["S", 0.3102, 0.3016, 0.0052], ["S", 0.3114, 0.3015, 0.1148], ["Mo", 0.8122, 0.9683, 0.0599], ["S", 0.4775, 0.6348, 0.0047], ["S", 0.4785, 0.6349, 0.1146], ["Mo", 0.6453, 0.1355, 0.0601], ["S", 0.3117, 0.8018, 0.0047], ["S", 0.3111, 0.8013, 0.1146], ["Mo", 0.8111, 0.4683, 0.0593], ["S", 0.4788, 0.1343, 0.0053], ["S", 0.4779, 0.1352, 0.1149], ["Mo", 0.9789, 0.8022, 0.0593], ["S", 0.644, 0.4677, 0.0043], ["S", 0.6443, 0.4678, 0.1141], ["Mo", 0.9782, 0.3019, 0.0598], ["S", 0.6452, 0.9685, 0.0051], ["S", 0.6446, 0.9677, 0.1143], ["Si", 0.5372, 0.4458, 0.6462], ["Si", 0.4693, 0.7915, 0.5555], ["Si", 0.3967, 0.0914, 0.2925], ["O", 0.024, 0.2054, 0.35], ["Si", 0.0471, 0.4173, 0.477], ["Si", 0.765, 0.6359, 0.4906], ["Si", 0.9503, 0.529, 0.6605], ["O", 0.7398, 0.1195, 0.2152], ["O", 0.3941, 0.0613, 0.6339], ["O", 0.0279, 0.2624, 0.4647], ["O", 0.8796, 0.0015, 0.4977], ["O", 0.5109, 0.7389, 0.3537], ["Si", 0.7102, 0.8936, 0.4958], ["Si", 0.3699, 0.042, 0.6894], ["Si", 0.659, 0.0595, 0.6828], ["O", 0.4578, 0.478, 0.3438], ["N", 0.4388, 0.046, 0.8082], ["O", 0.4204, 0.5153, 0.812], ["N", 0.8089, 0.228, 0.3001], ["Si", 0.5887, 0.3407, 0.4441], ["O", 0.694, 0.506, 0.4509], ["Si", 0.1468, 0.9311, 0.2967], ["O", 0.8523, 0.0144, 0.6249], ["O", 0.6777, 0.0401, 0.784], ["N", 0.0901, 0.6132, 0.699], ["O", 0.1497, 0.6905, 0.3551], ["O", 0.2798, 0.6061, 0.7571], ["N", 0.6916, 0.2856, 0.7662], ["O", 0.5255, 0.0697, 0.7131], ["O", 0.6261, 0.4898, 0.7674], ["O", 0.6293, 0.9378, 0.2876], ["Si", 0.4146, 0.5794, 0.3719], ["Si", 0.8083, 0.6382, 0.5907], ["N", 0.635, 0.0587, 0.6251], ["N", 0.7732, 0.5633, 0.5399], ["Si", 0.3935, 0.6406, 0.7973], ["O", 0.9159, 0.6286, 0.6302], ["O", 0.431, 0.5632, 0.428], ["N", 0.0792, 0.5151, 0.4315], ["Si", 0.6751, 0.1009, 0.4208], ["Si", 0.3334, 0.4796, 0.5764], ["O", 0.9694, 0.7697, 0.8494], ["O", 0.8695, 0.2011, 0.5689], ["O", 0.2587, 0.0441, 0.2583], ["N", 0.0289, 0.0307, 0.4214], ["Si", 0.9181, 0.9138, 0.6313], ["Si", 0.1554, 0.1257, 0.6815], ["O", 0.5388, 0.1455, 0.5527], ["N", 0.4176, 0.7318, 0.4982], ["N", 0.4506, 0.258, 0.4845], ["O", 0.9182, 0.7677, 0.4719], ["Si", 0.6758, 0.0937, 0.2676], ["Si", 0.9269, 0.8995, 0.73], ["O", 0.0882, 0.0078, 0.6394], ["N", 0.6546, 0.714, 0.4883], ["O", 0.6457, 0.9168, 0.7043], ["N", 0.0362, 0.4581, 0.5305], ["O", 0.3939, 0.2727, 0.8059], ["O", 0.4003, 0.9699, 0.4867], ["Si", 0.8662, 0.6612, 0.2676], ["O", 0.3619, 0.8295, 0.411], ["O", 0.2712, 0.8816, 0.7057], ["O", 0.8093, 0.6108, 0.2151], ["Si", 0.8685, 0.8487, 0.3389], ["O", 0.0351, 0.0669, 0.7227], ["O", 0.8019, 0.1923, 0.7007], ["O", 0.2538, 0.5248, 0.359], ["O", 0.1461, 0.8692, 0.4158], ["O", 0.4551, 0.2549, 0.3072], ["N", 0.2919, 0.9588, 0.3326], ["O", 0.8832, 0.7651, 0.3832], ["N", 0.3763, 0.4605, 0.5187], ["N", 0.0139, 0.8152, 0.7497], ["N", 0.0392, 0.9777, 0.326], ["O", 0.289, 0.1219, 0.7064], ["Si", 0.9944, 0.855, 0.4254], ["Si", 0.1297, 0.7609, 0.7288], ["O", 0.6007, 0.0192, 0.3701], ["O", 0.5968, 0.474, 0.8605], ["N", 0.6511, 0.9128, 0.5514], ["O", 0.2602, 0.2186, 0.3692], ["Si", 0.5801, 0.1123, 0.7769], ["N", 0.3454, 0.1268, 0.889], ["Si", 0.6588, 0.3946, 0.73], ["Si", 0.075, 0.8439, 0.8065], ["Si", 0.4216, 0.3187, 0.3533], ["N", 0.3851, 0.418, 0.6258], ["Si", 0.9219, 0.4045, 0.28], ["O", 0.8305, 0.2085, 0.4008], ["N", 0.5511, 0.3468, 0.6852], ["Si", 0.5005, 0.136, 0.4968], ["N", 0.3913, 0.2072, 0.9185], ["Si", 0.6721, 0.9028, 0.7601], ["O", 0.5296, 0.0971, 0.2674], ["O", 0.3975, 0.8751, 0.5786], ["Si", 0.8479, 0.3205, 0.7388], ["O", 0.8548, 0.8285, 0.6807], ["Si", 0.4889, 0.0363, 0.596], ["O", 0.7955, 0.7384, 0.2957], ["N", 0.628, 0.2047, 0.4528], ["Si", 0.3448, 0.115, 0.8232], ["Si", 0.332, 0.2817, 0.5164], ["Si", 0.0925, 0.112, 0.3675], ["Si", 0.758, 0.0483, 0.589], ["Si", 0.9044, 0.2477, 0.3503], ["O", 0.5297, 0.3207, 0.3913], ["O", 0.8109, 0.8893, 0.7678], ["Si", 0.2157, 0.3425, 0.6489], ["O", 0.8248, 0.4471, 0.7045], ["Si", 0.1232, 0.5427, 0.3769], ["O", 0.1703, 0.1631, 0.502], ["O", 0.4148, 0.6491, 0.5858], ["Si", 0.1371, 0.4975, 0.7285], ["Si", 0.2445, 0.8435, 0.3795], ["Si", 0.445, 0.8652, 0.4608], ["O", 0.1655, 0.7603, 0.7901], ["O", 0.8119, 0.5016, 0.2943], ["O", 0.1986, 0.4322, 0.6905], ["O", 0.9559, 0.4124, 0.6283], ["N", 0.1596, 0.3714, 0.5955], ["O", 0.7777, 0.9215, 0.3542], ["O", 0.9901, 0.4234, 0.3408], ["O", 0.8761, 0.8095, 0.5881], ["O", 0.1766, 0.0066, 0.8191], ["Si", 0.6229, 0.8998, 0.3429], ["Si", 0.0261, 0.1164, 0.4722], ["Si", 0.0025, 0.3627, 0.5782], ["O", 0.5437, 0.7668, 0.7823], ["O", 0.3252, 0.6907, 0.8394], ["N", 0.0031, 0.3874, 0.7608], ["Si", 0.4722, 0.612, 0.4826], ["N", 0.6302, 0.9536, 0.4546], ["N", 0.0427, 0.7683, 0.272], ["O", 0.6645, 0.5804, 0.6239], ["Si", 0.5122, 0.4382, 0.8109], ["H", 0.8428, 0.6774, 0.1897], ["H", 0.0988, 0.7314, 0.2551], ["H", 0.7105, 0.4396, 0.2967], ["H", 0.6869, 0.058, 0.1895], ["H", 0.3762, 0.7362, 0.8676], ["H", 0.876, 0.6918, 0.8445], ["H", 0.6488, 0.4273, 0.8675], ["H", 0.2318, 0.7411, 0.8091]]}, "definitions": "The barrier for holes is the channel's valence edge less the insulator's, and that for electrons is the insulator's conduction edge less the channel's. By our own rule, the glass's valence edge passes over one filled level for every 20 anions, which in oxides usually puts it 0.2 to 0.7 eV under the highest, and with nitrogen can put it further. Its conduction edge passes over up to as many empty levels that are spread over fewer than ten atoms.", "run_times": ["r²SCAN and HSE06 on the channel in our DFT code, 2 runs (3 to 12 atoms): 8 to 30 s each on 16 vCPUs (AMD EPYC, Intel Xeon).", "melt, quench and vibrations of the glass with PET-MAD, 6 runs (118 atoms): 2,823 to 2,901 s each on 4 vCPUs (AMD EPYC).", "r²SCAN relaxation of the glass in our DFT code, 6 runs (118 atoms): 81 to 374 s each on 16 vCPUs (AMD EPYC, Intel Xeon).", "levels of the glass in our DFT code, once with HSE06 and twice with dielectric-dependent PBE0, 6 runs (118 atoms): 159 to 203 s each on 16 vCPUs (AMD EPYC).", "melt and quench of the film with PET-MAD, 16 runs (143 atoms): 2,606 to 3,207 s each on 4 vCPUs (AMD EPYC).", "relaxation of the sheet on the film with PET-MAD and D3, 16 runs (179 atoms): 239 to 822 s each on 4 vCPUs (AMD EPYC, Intel Xeon).", "r²SCAN+rVV10 relaxation of the stack in our DFT code, 16 runs (179 atoms): 53 to 170 s each on 16 vCPUs (AMD EPYC, Intel Xeon)."]}